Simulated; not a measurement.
{"formula": "BiGa2OF7", "space_group": "Imm2", "property": "a calculation that gave no result", "of": {"calculation": "a search for hops corrected by DFT", "settings": {"ion": "Ga", "by": "vacancy", "directions": 1}}, "method": {"name": "a search for hops corrected by DFT, for the crystal as relaxed in r²SCAN", "program": "UPET 0.3.1, and the DFT code"}, "notes": ["The remaining notes are on the crystal's structure and ground state.", "With spin–orbit coupling a gap in r²SCAN is usually too narrow, so it needn't be nearer the real one than the gap without."], "structure": {"cell": {"a": 5.9, "b": 7.218, "c": 7.317}, "sites": [["Bi", "2a", 0, 0, 0], ["Ga", "4c", 0.2466, 0, 0.4572], ["O", "2a", 0, 0, 0.2912], ["F", "2a", 0, 0, 0.6398], ["F", "2b", 0, 0.5, 0.1263], ["F", "2b", 0, 0.5, 0.7893], ["F", "8e", 0.2498, 0.2396, 0.9799]], "relaxed_in": "r²SCAN", "starting_structure": "a calculated one, made by putting other elements into a structure from the Materials Project or the Crystallography Open Database and relaxing it with the learned potential PET-OMat"}, "ground_state": {"method": "r²SCAN", "program": "dft", "energy_above_hull_meV_per_atom": 66, "magnetic_order": "none"}, "notes_on_the_results": {"notes": ["No barrier is given for Ga by vacancies, since DFT didn't settle the vacancy in 10 steps from the learned potential's structure. The search ran in the learned potential PET-MAD, in a supercell of 88 atoms that repeats every 11.8 Å, with the crystal's lattice held. The vacancy is made by removing Ga³⁺, against a uniform background charge. A real vacancy may take a lower charge than that. As the potential relaxes it in this supercell, without DFT, the vacancy can rest in several forms. The lowest turned up only along one of the paths, and is on a single site (3 atoms of F have moved up to 1.5 Å). Another, which is 0.15 eV higher, is on a single site (2 atoms of F have moved up to 1.4 Å). In r²SCAN, the plain vacancy is the lowest, and the form that turned up along a path is 0.09 eV higher. As DFT relaxed the form that turned up along a path, an atom moved 1.1 Å, so its energy may be another form's. Energies are counted from the vacancy's lowest form, and the potential's values, in the same supercell, are in brackets. Those values and all of the potential's other figures below come from structures that the potential relaxed and DFT didn't. The potential's figures are counted from its own lowest form, which it puts 0.15 eV below the one that is lowest in r²SCAN. The hop calculated in r²SCAN is one of 5.14 Å along ⟨011⟩, with its saddle at 0.74 eV (1.26). DFT's steps broke off before they had settled the form that is 0.09 eV higher, so that energy is only the last step's, and is no result. The potential's own energies, on structures that it relaxed and DFT didn't, give 1.26 eV in this supercell. Taken as they stand, DFT's give a path in the bc plane at 0.74 eV. That figure comes from a run that broke down, so it is no result. The potential's own figures are also in doubt, since the vacancy's forms shift against each other by 0.19 eV between supercells of 88 and 264 atoms. Within one search, any second potential only recalculates the energies, with no atom moved, and its figures aren't given here.", "The remaining notes are on the crystal's structure and ground state.", "Without spin–orbit coupling, a wide gap in r²SCAN of an oxide of Bi is typically within about 10% of the measured edge of absorption."]}, "run_times": {"this_calculation": ["The learned potential PET-MAD, relaxations and nudged elastic bands for a vacancy's hops, then single points of the smaller cell in PET-OMat (87 atoms, at least 4 paths, minima and saddles relaxed again with 263 atoms): 3.0 h on 16 vCPUs (Intel Xeon).", "The learned potential PET-MAD, finite-difference Hessian to precondition DFT's steps, 3 runs (87 atoms): 2.0 to 2.2 min each on 4 vCPUs (AMD EPYC), summing to 6.2 min.", "r²SCAN single point, 31 runs (87 atoms, 1 k-point, charged cell): 23 to 77 s each on 4 vCPUs, summing to 22 min.", "Together these used 49 vCPU-hours."]}}